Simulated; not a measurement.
{"title": "C₂H₂(g) → C₂H₂*, at the two atoms of one dimer (bare Si and bare Si) on otherwise H-covered Si(001)-2×1", "sort": "addition to dangling bonds", "process": "epitaxy on Si from the vapour, or its doping, pretreatment or contamination", "equation": "C₂H₂(g) → C₂H₂*", "surface": "H-covered Si(001)-2×1: rows of dimers, eight to a cell. Each dangling bond bears H, except at the reacting site. The site is the two atoms of one dimer (Si and Si), which are bare. What it costs to uncover a site isn't counted. In the equation, * marks a group on the surface.", "molecules": ["acetylene"], "series": [{"series": "addition to dangling bonds, as the reaction changes (crystal: Si; face: (001)-2×1; cover of the other sites: H; at the two atoms of one dimer (bare Si and bare Si))", "what_changes": "the reaction", "here": "C₂H₂(g) → C₂H₂*"}, {"series": "addition to dangling bonds, as the cover of the other sites changes (reaction: C₂H₂(g) → C₂H₂*; crystal: Si; face: (001)-2×1; at the two atoms of one dimer (bare Si and bare Si))", "what_changes": "the cover of the other sites", "here": "H"}, {"series": "addition to dangling bonds, as the crystal changes (reaction: C₂H₂(g) → C₂H₂*; face: (001)-2×1; cover of the other sites: H; site: the two atoms of one dimer)", "what_changes": "the crystal", "here": "Si, at the two atoms of one dimer (bare Si and bare Si)"}, {"series": "addition to dangling bonds, as the face changes (reaction: C₂H₂(g) → C₂H₂*; crystal: Si; cover of the other sites: H)", "what_changes": "the face", "here": "(001)-2×1, at the two atoms of one dimer (bare Si and bare Si)"}, {"series": "addition to dangling bonds, as the site's atoms change (reaction: C₂H₂(g) → C₂H₂*; crystal: Si; face: (001)-2×1; cover of the other sites: H; site: the two atoms of one dimer)", "what_changes": "the site's atoms", "here": "at the two atoms of one dimer (bare Si and bare Si)"}], "method": {"slab": "The slab has 7 atomic layers, and was built at the bulk's r²SCAN+rVV10 lattice constants. Its lowest two layers are held, as is the underside's ending of H. The top's reconstruction and cover were chosen, and weren't tested against others. For this record DFT relaxed all but the 64 held atoms of the slab's 158 (Si₁₁₂H₄₆), in a periodic cell of 15.37 by 15.37 Å at 90° (2.36 nm²) that is 25 Å high.", "dft": "Plane-wave PAW DFT in our DFT code, with a cutoff of 510 eV (around which the plane waves fade out), the single k-point (0.25, 0.25), Gaussian smearing of 0.02 eV and a dipole correction. Each gas is one molecule in a box, at the same cutoff. Structures were converged on r²SCAN+rVV10's own forces, to 0.03 eV/Å unless a doubt says otherwise, by our optimiser, in which a learned potential only chooses the next point. Each energy is then a single point with a search for lower electronic states, magnetic ones included. The values in HSE06-D3(BJ), rev-vdW-DF2 and RPBE are such single points on r²SCAN+rVV10's structures, and not those methods' own minima or saddles. RPBE has no dispersion term, so can put a state that dispersion binds, as it does a large adsorbed molecule, far too high.", "search": "Paths were searched with the potential PET-MAD (PET-MAD-S 1.6, learned from r²SCAN without spin), with D3(BJ) added. From 1 choice of reacting atoms it relaxed 96 poses with the bonds half made, tried to climb from 4 of them to saddles, and drove the bonds from 10 other starts, and found 9 paths, repeats included. One of the lowest paths was then tried in DFT. A lower path, or another reaction altogether, may exist. Any barrier between the gas and the path's start wasn't searched for in DFT.", "clusters": "A value “on a cluster” is the slab's in HSE06-D3(BJ), plus the named method's less HSE06-D3(BJ)'s on C2H14Si9, which is cut from each structure around the reacting atoms, with H on its 12 cut bonds. A gas is its own cluster. Those runs are our DFT code's, all-electron and scalar-relativistic, with the functionals in x2c-TZVPPall with added diffuse functions, and with no counterpoise correction. CCSD(T) is on restricted Hartree–Fock orbitals, with a frozen core and frozen natural orbitals, in x2c-TZVPPall, and MP2 adds the step to x2c-QZVPPall with diffuse functions, without extrapolating. Whatever the cluster leaves out, such as most of a molecule's binding by dispersion, stays the hybrid's. As a test of the cut, the change from r²SCAN+rVV10 to HSE06-D3(BJ) in the reaction energy differs by 0.04 eV between cluster and slab, or 1% of that value.", "zero_point_terms": "They are harmonic, from the vibrations of 10 atoms at and around the reacting bonds, with all the others held. Each is for r²SCAN+rVV10's own states, and needn't suit a method whose value is between others.", "warnings": "The optimiser's points go through the program's interface for dynamics, which can warn of a trajectory's energy whenever the search jumps to an unrelated structure. A real change of electronic state at a given structure shows against its single point, and is then listed as a doubt."}, "known_errors": ["This sort of step missed our check against measurements. Against the measured activation energy of acetylene's sticking on Si(001), with zero-point terms added and the lowest of our mechanisms, r²SCAN+rVV10 was 0.50 eV too low (311% of its size). On the same structures the error was 0.48 eV (302%) in HSE06-D3(BJ), 0.41 eV (255%) in rev-vdW-DF2, 0.01 eV (6%) in RPBE. An apparent activation energy of sticking is only a rough measure of the saddle's energy from the gas.", "In 94 random steps of this kind, a second search with two to four times the tries found a path more than 0.1 eV lower, or one with no barrier, in 6, where barriers averaged 1.0 eV. Six slower ones hadn't ended, and neither search can find a mechanism that wasn't among its routes.", "On our structures, mostly of non-metals, VASP's single points repeated 133 of r²SCAN+rVV10's barriers to 0.008 eV on average (1% of their mean size), and 159 reaction energies to 0.012 eV (1%). A finer k-mesh moved such values by under 0.01 eV on average (under 1%), and by 0.17 eV at most.", "Energies are electronic ones, extrapolated to no smearing, with no zero-point, thermal or entropy terms and no spin–orbit coupling. They hold for this slab and coverage, and the slab's size wasn't varied for this case."], "reacting_bonds": {"site_and_mechanism": "one C atom bonds to each site", "bonds_to_form": ["C159–Si11", "C160–Si12"]}, "outcome": "No barrier was found along this path. DFT followed it downhill to the reacted state. It starts 0.10 eV below the reactants apart, with the gas's nearest atom 3.8 Å from one of the surface's. The gas can also stay whole, as the adsorbed complex, and the barrier from that is unknown.", "values": [{"quantity": "barrier from the path's start to its end", "definition": "No saddle was found, in r²SCAN+rVV10. The other methods didn't test that.", "eV": {"r²SCAN+rVV10": 0.0}}, {"quantity": "adsorption energy", "definition": "The energy of the adsorbed complex less that of the reactants apart. It's negative where the gas binds, before it reacts. Only places near the reacting sites were searched.", "eV": {"r²SCAN+rVV10": -0.51, "CCSD(T) on a cluster": -0.28, "HSE06-D3(BJ)": -0.54, "rev-vdW-DF2": -0.46, "RPBE": -0.04, "ωB97M-V on a cluster": -0.46}, "agreement": "The slab's 3 methods with dispersion agree on the sign, and span 0.08 eV, or 16% of r²SCAN+rVV10's value. RPBE, without dispersion, has the same sign as r²SCAN+rVV10.", "zero_point_term_to_add_eV": {"r²SCAN+rVV10": 0.01}}, {"quantity": "reaction energy", "definition": "The energy of the path's end less that of the reactants apart. It's negative where the step releases energy. The product is the minimum in which this path ends, and may not be the lowest.", "eV": {"r²SCAN+rVV10": -3.14, "CCSD(T) on a cluster": -2.94, "HSE06-D3(BJ)": -3.2, "rev-vdW-DF2": -2.88, "RPBE": -2.48, "ωB97M-V on a cluster": -3.08}, "agreement": "The slab's 3 methods with dispersion agree on the sign, and span 0.32 eV, or 10% of r²SCAN+rVV10's value. RPBE, without dispersion, has the same sign as r²SCAN+rVV10.", "zero_point_term_to_add_eV": {"r²SCAN+rVV10": 0.14}}], "notes": ["HSE06-D3(BJ)'s values, and those on a cluster that build on them, are less sure, since the program warned of the surface before the step (dispersion reference change)."], "states": {"about": "All of these are r²SCAN+rVV10's, unless a key names another method. An atom's number is its place in the cell, and a bonded neighbour is any atom within about 1.3 times the sum of the covalent radii, which at a saddle can be a mere contact. Energies count from the surface before the step, with any arriving gas far away. Stiff vibrations are the harmonic ones above 1300 cm⁻¹, of the atoms around the reacting bonds alone. Bader's charges are left out where their basins were doubtful, and on a slab with covalent bonds between like atoms, where their signs can mislead. Löwdin's are on another scale, and are too positive by the electrons that their orbitals miss, as their mean shows. A slab's gap and edges are those of the whole thin slab at its k-points, surface states and underside included, so they aren't the material's own. Those points omit Γ, so they can overstate even the slab's gap, and serve only to compare states. Where a molecule has no bound empty level, its LUMO is a state of its box. The dipole is the whole cell's, and is positive where its positive end is on top.", "in_order": [{"state": "the surface before the step", "is": "a minimum", "bonded_neighbours_Å": {"Si11": "Si12 2.30, Si23 2.38, Si27 2.38", "Si12": "Si11 2.30, Si28 2.33, Si24 2.33"}, "loewdin_charges_e": {"Si11": -0.14, "Si12": 0.22, "mean of all atoms": 0.04}, "gap_eV": {"r²SCAN+rVV10": 1.17, "HSE06-D3(BJ)": 1.56}, "band_edges_from_the_vacuum_eV": {"r²SCAN+rVV10": {"highest_filled": -5.15, "lowest_empty": -3.97}, "HSE06-D3(BJ)": {"highest_filled": -5.33, "lowest_empty": -3.77}}, "dipole_e_Å": 0.14}, {"state": "the arriving gas", "is": "a molecule of C₂H₂", "stiff_vibrations_per_cm": [2062, 3416, 3518], "bonded_neighbours_Å": {"C159": "H162 1.06, C160 1.20", "C160": "H161 1.06, C159 1.20"}, "loewdin_charges_e": {"C159": -0.16, "C160": -0.16, "mean of all atoms": 0.05}, "homo_lumo_gap_eV": {"r²SCAN+rVV10": 7.35, "HSE06-D3(BJ)": 7.76}}, {"state": "the adsorbed complex", "is": "a minimum off the path, the lowest that was found with the gas whole, which may lie at another site", "energy_eV": -0.51, "lengths_Å": {"C160–Si11": 2.14, "C159–Si11": 2.17}, "stiff_vibrations_per_cm": [1858, 3303, 3383], "bonded_neighbours_Å": {"Si11": "C160 2.14, C159 2.17, Si27 2.35, Si23 2.37, Si12 2.49", "C159": "H162 1.07, C160 1.23, Si11 2.17", "C160": "H161 1.07, C159 1.23, Si11 2.14"}, "loewdin_charges_e": {"Si11": 0.35, "C159": -0.11, "C160": -0.12, "mean of all atoms": 0.04}, "gap_eV": {"r²SCAN+rVV10": 1.45, "HSE06-D3(BJ)": 1.96}, "dipole_e_Å": 0.48, "other_bonds_since_the_reactants": "Si11–C160 formed"}, {"state": "the path's start", "is": "no minimum, but the point from which DFT's free relaxation began, as the potential's search placed it", "energy_eV": -0.1, "lengths_Å": {"C159–Si11": 4.46, "C160–Si12": 4.36}}, {"state": "the path's end", "is": "a minimum", "energy_eV": -3.14, "lengths_Å": {"C159–Si11": 1.9, "C160–Si12": 1.9}, "stiff_vibrations_per_cm": [1486, 3091, 3116], "bonded_neighbours_Å": {"Si11": "C159 1.90, Si23 2.34, Si27 2.34, Si12 2.36", "Si12": "C160 1.90, Si28 2.34, Si24 2.34, Si11 2.36", "C159": "H162 1.09, C160 1.35, Si11 1.90", "C160": "H161 1.09, C159 1.35, Si12 1.90"}, "loewdin_charges_e": {"Si11": 0.3, "Si12": 0.3, "C159": -0.34, "C160": -0.34, "mean of all atoms": 0.04}, "gap_eV": {"r²SCAN+rVV10": 1.98, "HSE06-D3(BJ)": 2.44}, "dipole_e_Å": 0.38}]}, "structures": {"about": "Positions in Å of the reacting groups and the atoms that hold them, with the vacuum along +z. The slab is periodic in its plane, so two bonded atoms may be printed a cell apart. The minima and saddles are r²SCAN+rVV10's.", "the path's start": "Si11 8.77 7.69 14.56; Si12 10.98 7.69 15.20; Si23 7.79 5.72 13.77; Si24 11.42 5.81 13.80; Si27 7.79 9.66 13.77; Si28 11.42 9.56 13.80; C159 7.74 7.71 18.90; C160 8.93 7.68 19.05; H161 9.98 7.65 19.20; H162 6.69 7.74 18.77", "the path's end": "Si11 8.43 7.69 14.90; Si12 10.79 7.69 14.90; Si23 7.77 5.74 13.78; Si24 11.45 5.74 13.78; Si27 7.77 9.64 13.78; Si28 11.45 9.64 13.78; C159 8.93 7.68 16.72; C160 10.28 7.69 16.73; H161 10.88 7.68 17.64; H162 8.33 7.68 17.63"}, "run_times": ["relaxations with the learned potential PET-MAD and D3(BJ) (158 atoms): 36 s on 8 vCPUs (Intel Xeon).", "search for the step's paths with the learned potential PET-MAD and D3(BJ) (162 atoms): 3,767 s on 16 vCPUs (AMD EPYC).", "r²SCAN+rVV10 relaxation in our DFT code, with the learned potential PET-MAD choosing the steps, 4 runs (158 to 162 atoms): 59 to 168 s each on 16 vCPUs (AMD EPYC).", "r²SCAN+rVV10 single point in our DFT code, with a search for lower electronic states, 6 runs (158 to 162 atoms): 126 to 505 s each on 16 vCPUs (AMD EPYC).", "r²SCAN+rVV10 relaxation of a molecule in our DFT code, with the learned potential PET-MAD choosing the steps (4 atoms): 30 s on 8 vCPUs (AMD EPYC).", "r²SCAN+rVV10 single point of a molecule in our DFT code, with a search for lower electronic states (4 atoms): 27 s on 8 vCPUs (AMD EPYC).", "r²SCAN+rVV10 search for saddles and their ends in our DFT code, with the learned potential PET-MAD choosing the steps (162 atoms): 888 s on 16 vCPUs (AMD EPYC).", "rev-vdW-DF2 single point of a molecule in our DFT code, with a search for lower electronic states (4 atoms): 10 s on 8 vCPUs (AMD EPYC).", "RPBE single point of a molecule in our DFT code, with a search for lower electronic states (4 atoms): 5 s on 8 vCPUs (AMD EPYC).", "HSE06-D3(BJ) single point of a molecule in our DFT code, with a search for lower electronic states (4 atoms): 11 s on 8 vCPUs (AMD EPYC).", "rev-vdW-DF2 single point in our DFT code, with a search for lower electronic states (158 atoms): 59 s on 16 vCPUs (AMD EPYC).", "RPBE single point in our DFT code, with a search for lower electronic states (158 atoms): 40 s on 16 vCPUs (AMD EPYC).", "HSE06-D3(BJ) single point in our DFT code, with a search for lower electronic states (158 atoms): 22 s on one H200.", "rev-vdW-DF2 single points on 2 structures in our DFT code, with a search for lower electronic states (162 atoms): 133 s on 16 vCPUs (AMD EPYC).", "RPBE single points on 2 structures in our DFT code, with a search for lower electronic states (162 atoms): 102 s on 16 vCPUs (AMD EPYC).", "HSE06-D3(BJ) single points on 2 structures in our DFT code, with a search for lower electronic states (162 atoms): 41 s on one H200.", "r²SCAN+rVV10 force constants by finite differences in our DFT code, 3 runs (158 to 162 atoms): 404 to 604 s each on 16 vCPUs (AMD EPYC).", "r²SCAN+rVV10 force constants by finite differences in our DFT code (4 atoms): 42 s on 8 vCPUs (AMD EPYC).", "single points of a molecule or a capped cluster in HSE06-D3(BJ), ωB97M-V, r²SCAN+rVV10, in a triple-zeta basis, in our DFT code, 4 runs (4 to 25 atoms): 3 to 25 s each on 8 vCPUs (AMD EPYC).", "CCSD(T) of a molecule or a capped cluster in a triple-zeta basis, with MP2 in a quadruple-zeta one, in our DFT code, 3 runs (21 to 25 atoms): 63 to 117 s each on 32 vCPUs (AMD EPYC).", "CCSD(T) of a molecule or a capped cluster in a triple-zeta basis, with MP2 in a quadruple-zeta one, in our DFT code (4 atoms): 5 s on 8 vCPUs (AMD EPYC)."]}